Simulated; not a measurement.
{"material": "amorphous SiO₂/largely crystalline HfO₂ with an oxide layer of 75% Mg and 25% Zr", "family": "dipole layers between amorphous silica and largely crystalline hafnia", "design": {"dopant": "Zr", "codopant": "Mg", "share": 75}, "added_cations_1e14_per_cm2": {"Mg": 5.44, "Zr": 1.81}, "method": "Learned potentials made this structure. NEP89 quenched the two films, and PET-MAD relaxed them, and then, with every mass set to 25 u, melted the middle of the stack at 5000 K, held it at 3200 K for 4.5 ps, cooled it to 1400 K in 9 ps and then to 100 K, and relaxed it. r²SCAN at 500 eV (PAW, Γ point, dipole correction) then relaxed it for up to 12 steps, towards 0.12 eV/Å. Atoms tagged 0 stayed where the potentials put them, and those tagged 2 moved as one body. The undoped stacks' and crystalline oxides' values were calculated beforehand in the DFT code, with the same PAW files. A threshold shift is the vacuum step of a blank, which is the same stack with a layer of HfO₂, less this stack's.", "check_against_measurements": "This method missed its check: for six elements, differences between mean shifts were 0.32 V off, where 0.25 was allowed and predicting no change gives 0.44. That supports a large change's direction, and not its size. The other quantities are unchecked. No measured shift was compared for Zr.", "limits": "There is no silicon channel, gate metal or fixed charge, and the layer was put at the interface by hand. The potentials have no explicit long-range electrostatics. PET-MAD's energies favour large dipoles more than r²SCAN's do, so it probably exaggerates differences between layers. The slab's free faces can set its gap. The melt's height is fixed by an assumed volume for each oxide, which the added thickness mostly repeats.", "note": "This is one small glass. Its step scatters from glass to glass by 0.6 to 1.2 V, depending on the layer, so only the mean of many is a prediction. A state's shares are as the DFT code divides it among the atoms, and another division would give other shares.", "zero_of_the_shifts": "The blank only adds HfO₂ to HfO₂, which should shift nothing, yet its vacuum step lies 0.26 ± 0.05 V from that of the stack with no layer, for an unknown cause. So the zero of these shifts is unsure by about that much, and those from the blank were mostly more negative than the measured ones. This layer's mean shift is negative from the blank and positive from the stack with no layer, so the calculation doesn't show which way it moves a threshold.", "threshold_shift_of_all_cells_V": {"mean": -0.155, "standard_error": 0.074, "cells": 128, "mean_from_the_stack_with_no_layer": 0.11}, "r2SCAN": {"vacuum_step_hafnia_less_silica_eV": -1.98, "slab_gap_eV": 3.889, "highest_filled_state_shares": {"Si": 0.03, "O": 0.94, "Hf": 0.01, "Mg": 0.02, "Zr": 0.01}, "lowest_empty_state_shares": {"Si": 0.0, "O": 0.4, "Hf": 0.6, "Mg": 0.0, "Zr": 0.0}, "threshold_shift_V": 0.197, "largest_force_left_eV_per_angstrom": 0.095, "dopants": {"Mg": {"effective_coordination_number": 4.5, "oxygen_bond_angstrom": 2.045, "share_of_its_oxygens_on_Si": 0.55, "share_of_its_oxygens_on_Hf": 0.59}, "Zr": {"effective_coordination_number": 4.84, "oxygen_bond_angstrom": 2.042, "share_of_its_oxygens_on_Si": 0.82, "share_of_its_oxygens_on_Hf": 0.27}}, "Si_O_Si_bridges": 38, "oxygens_on_one_Si": 20, "O_O_bonds": 0}, "structure_from_the_learned_potentials": {"cell_angstrom": [10.5, 10.5, 29.0], "elements": "Si Si Si O O Si O Si O O O O O Si O Si O Si O O O Si O O Si O O O O O Si Si Si O Si Si O Si O O O O Si O Si O O O O O Si Si O O O Si Si O O O Si O O Si O O O O O O O O O O Hf O Hf Hf Hf O O Hf O O O O O O Hf Hf O Hf Hf O O Hf Hf O O Hf Hf Hf O O O Hf O Hf O Hf Hf O O O O O Hf O O Hf O O O O O O O O O O Hf O O O O O Hf O O Hf O O O Hf Mg O O Mg Mg Mg Mg Zr O O O Zr O O O O O Mg", "tags": "011111111000010101011101111100100011001111100111110000000001000010010111211122221121122112212122121221212111221211121122111121211211222121222221111111111111111111", "positions_angstrom": [[6.223, 4.49, 6.854], [6.48, 4.369, 9.929], [8.567, 2.466, 10.837], [5.996, 4.669, 14.791], [7.833, 3.078, 15.991], [1.468, 5.686, 10.95], [1.052, 4.912, 9.599], [8.912, 9.58, 15.044], [10.193, 9.201, 11.58], [4.187, 0.811, 6.204], [7.568, 8.087, 6.306], [6.368, 3.982, 8.382], [7.666, 4.291, 6.107], [4.63, 9.753, 14.491], [9.73, 7.758, 7.787], [6.367, 3.183, 15.257], [4.166, 2.169, 8.398], [3.066, 0.322, 11.844], [9.373, 4.705, 8.041], [7.14, 3.251, 10.879], [3.784, 10.488, 13.283], [2.467, 6.772, 16.238], [4.89, 8.663, 6.659], [2.006, 1.485, 11.956], [9.066, 8.222, 12.251], [7.333, 5.74, 10.014], [7.88, 7.926, 11.196], [7.008, 0.05, 11.182], [3.679, 10.112, 8.498], [10.27, 10.38, 7.514], [7.493, 0.169, 9.624], [9.988, 9.17, 8.528], [6.169, 7.696, 7.115], [6.127, 0.39, 8.679], [6.789, 7.25, 10.21], [4.448, 5.919, 11.362], [9.416, 6.224, 5.757], [9.2, 7.764, 6.252], [9.729, 3.491, 10.44], [1.124, 4.878, 12.343], [4.531, 8.191, 14.592], [8.471, 9.179, 13.488], [1.055, 8.733, 10.766], [8.571, 9.499, 9.205], [10.389, 3.931, 9.054], [5.386, 7.198, 11.03], [8.439, 1.485, 9.553], [8.83, 1.855, 12.282], [0.799, 7.148, 10.951], [9.545, 6.882, 13.004], [9.216, 4.729, 6.411], [3.746, 9.859, 6.877], [6.428, 7.874, 8.738], [5.076, 3.48, 6.249], [2.205, 9.547, 6.337], [0.645, 10.102, 6.181], [0.906, 2.618, 6.512], [0.977, 9.071, 9.148], [0.717, 1.18, 5.709], [5.038, 4.577, 10.628], [3.995, 2.358, 6.778], [5.842, 6.102, 6.816], [2.51, 2.918, 6.386], [4.596, 0.791, 9.16], [4.257, 0.765, 10.747], [0.59, 2.769, 8.132], [10.373, 3.712, 5.835], [2.386, 9.395, 11.357], [10.183, 8.895, 5.486], [8.748, 0.701, 14.861], [5.155, 2.768, 16.308], [8.96, 5.618, 15.572], [9.747, 4.657, 21.692], [9.708, 0.714, 17.613], [8.255, 4.61, 17.383], [9.788, 5.9, 17.913], [0.998, 0.522, 21.985], [6.247, 8.43, 23.082], [2.743, 3.184, 23.084], [6.247, 9.904, 21.692], [4.441, 0.632, 19.803], [9.908, 2.06, 19.311], [6.246, 1.932, 21.499], [2.706, 0.837, 17.803], [6.284, 0.363, 17.996], [4.495, 1.887, 23.457], [0.996, 1.892, 23.457], [4.886, 8.173, 18.573], [6.251, 1.976, 19.366], [9.746, 3.186, 23.084], [2.748, 9.907, 21.698], [9.633, 7.169, 19.445], [6.243, 3.182, 23.084], [8.045, 5.894, 19.886], [0.997, 7.14, 23.458], [9.75, 8.435, 23.086], [3.154, 2.003, 15.939], [2.747, 1.934, 21.499], [6.422, 5.481, 17.752], [4.496, 0.52, 21.984], [4.494, 5.768, 21.977], [8.118, 9.934, 18.102], [6.25, 7.18, 21.495], [2.276, 8.389, 16.316], [7.992, 1.887, 23.455], [1.145, 9.834, 17.167], [4.441, 5.991, 19.854], [2.712, 2.224, 19.318], [7.997, 7.137, 23.451], [0.996, 5.773, 21.981], [6.246, 6.803, 19.285], [0.992, 4.334, 23.51], [10.385, 9.08, 15.487], [10.038, 3.318, 17.437], [6.163, 10.196, 14.275], [4.495, 4.328, 23.505], [9.918, 2.108, 15.8], [1.034, 3.35, 19.549], [9.752, 1.936, 21.5], [2.747, 8.432, 23.084], [4.132, 0.04, 15.927], [7.842, 3.137, 18.866], [7.771, 8.284, 19.14], [8.145, 0.71, 19.83], [7.995, 4.33, 23.506], [0.037, 3.38, 14.386], [9.749, 9.907, 21.697], [10.196, 8.629, 18.112], [3.11, 2.958, 14.233], [6.246, 4.654, 21.692], [2.833, 7.251, 19.404], [2.189, 6.241, 17.787], [4.498, 7.135, 23.451], [2.745, 7.184, 21.497], [9.757, 7.186, 21.498], [1.184, 1.113, 15.828], [7.995, 5.769, 21.98], [0.997, 6.381, 19.929], [2.743, 4.656, 21.695], [7.996, 0.518, 21.984], [4.499, 9.577, 23.509], [7.995, 9.579, 23.51], [0.999, 9.582, 23.514], [4.315, 10.018, 18.056], [5.026, 6.377, 14.564], [2.662, 3.388, 17.383], [3.005, 6.092, 10.733], [4.498, 4.463, 17.371], [4.715, 3.724, 13.38], [9.911, 7.278, 16.392], [1.517, 2.959, 13.007], [10.332, 5.419, 14.102], [3.798, 5.921, 15.982], [1.11, 6.284, 15.405], [8.012, 9.008, 16.273], [7.306, 0.704, 13.052], [0.945, 0.836, 19.822], [4.378, 5.564, 12.908], [4.643, 3.125, 19.105], [6.247, 2.363, 13.831], [2.462, 9.078, 18.755], [1.027, 4.631, 18.054]]}, "structure_after_r2SCAN": {"cell_angstrom": [10.5, 10.5, 29.0], "elements": "Si Si Si O O Si O Si O O O O O Si O Si O Si O O O Si O O Si O O O O O Si Si Si O Si Si O Si O O O O Si O Si O O O O O Si Si O O O Si Si O O O Si O O Si O O O O O O O O O O Hf O Hf Hf Hf O O Hf O O O O O O Hf Hf O Hf Hf O O Hf Hf O O Hf Hf Hf O O O Hf O Hf O Hf Hf O O O O O Hf O O Hf O O O O O O O O O O Hf O O O O O Hf O O Hf O O O Hf Mg O O Mg Mg Mg Mg Zr O O O Zr O O O O O Mg", "tags": "011111111000010101011101111100100011001111100111110000000001000010010111211122221121122112212122121221212111221211121122111121211211222121222221111111111111111111", "positions_angstrom": [[6.223, 4.49, 6.854], [6.536, 4.335, 9.939], [8.652, 2.411, 10.785], [6.055, 4.783, 14.418], [7.873, 3.222, 15.707], [1.586, 5.711, 10.788], [0.997, 5.013, 9.477], [8.953, 9.646, 14.89], [10.238, 9.214, 11.506], [4.187, 0.811, 6.204], [7.568, 8.087, 6.306], [6.368, 3.982, 8.382], [7.666, 4.291, 6.107], [4.625, 9.829, 14.345], [9.73, 7.758, 7.787], [6.399, 3.325, 14.985], [4.166, 2.169, 8.398], [3.063, 0.4, 11.77], [9.373, 4.705, 8.041], [7.239, 3.212, 10.838], [3.756, 10.663, 13.232], [2.565, 6.91, 16.012], [4.89, 8.663, 6.659], [1.952, 1.514, 11.762], [9.093, 8.262, 12.156], [7.348, 5.728, 10.004], [7.89, 7.944, 11.139], [7.008, 0.063, 11.116], [3.679, 10.112, 8.498], [10.27, 10.38, 7.514], [7.506, 0.182, 9.573], [9.988, 9.17, 8.528], [6.169, 7.696, 7.115], [6.127, 0.39, 8.679], [6.809, 7.24, 10.182], [4.431, 5.932, 11.274], [9.416, 6.224, 5.757], [9.2, 7.764, 6.252], [9.815, 3.459, 10.459], [1.257, 4.895, 12.168], [4.442, 8.272, 14.373], [8.49, 9.212, 13.37], [1.13, 8.776, 10.746], [8.571, 9.499, 9.205], [10.389, 3.931, 9.054], [5.41, 7.182, 11.008], [8.484, 1.479, 9.475], [8.914, 1.762, 12.21], [1.038, 7.197, 10.994], [9.601, 6.914, 12.854], [9.216, 4.729, 6.411], [3.746, 9.859, 6.877], [6.428, 7.874, 8.738], [5.076, 3.48, 6.249], [2.205, 9.547, 6.337], [0.645, 10.102, 6.181], [0.906, 2.618, 6.512], [0.977, 9.071, 9.148], [0.717, 1.18, 5.709], [5.169, 4.506, 10.83], [3.995, 2.358, 6.778], [5.842, 6.102, 6.816], [2.51, 2.918, 6.386], [4.596, 0.791, 9.16], [4.3, 0.825, 10.741], [0.59, 2.769, 8.132], [10.373, 3.712, 5.835], [2.459, 9.44, 11.325], [10.183, 8.895, 5.486], [8.742, 0.758, 14.738], [5.209, 2.933, 16.063], [9.08, 5.69, 15.33], [9.823, 4.794, 21.424], [9.77, 0.836, 17.382], [8.334, 4.734, 17.097], [9.862, 6.031, 17.653], [1.074, 0.659, 21.717], [6.323, 8.567, 22.814], [2.819, 3.321, 22.816], [6.323, 10.041, 21.425], [4.533, 0.764, 19.566], [9.964, 2.197, 19.048], [6.322, 2.069, 21.232], [2.785, 0.974, 17.587], [6.362, 0.482, 17.753], [4.571, 2.024, 23.189], [1.073, 2.029, 23.189], [4.948, 8.279, 18.31], [6.325, 2.099, 19.097], [9.822, 3.323, 22.817], [2.824, 10.044, 21.431], [9.707, 7.285, 19.188], [6.32, 3.32, 22.816], [8.116, 6.01, 19.624], [1.073, 7.277, 23.19], [9.826, 8.572, 22.818], [3.225, 2.119, 15.696], [2.823, 2.071, 21.231], [6.507, 5.602, 17.474], [4.572, 0.657, 21.716], [4.57, 5.906, 21.71], [8.185, 10.042, 17.89], [6.326, 7.318, 21.227], [2.318, 8.517, 16.137], [8.068, 2.024, 23.188], [1.206, 9.985, 16.997], [4.521, 6.106, 19.588], [2.772, 2.364, 19.065], [8.074, 7.274, 23.183], [1.072, 5.91, 21.714], [6.323, 6.918, 19.009], [1.069, 4.471, 23.243], [10.446, 9.195, 15.299], [10.1, 3.435, 17.169], [6.179, 10.19, 14.16], [4.571, 4.465, 23.238], [9.965, 2.184, 15.566], [1.087, 3.482, 19.289], [9.829, 2.073, 21.233], [2.823, 8.57, 22.816], [4.191, 0.137, 15.769], [7.922, 3.241, 18.598], [7.833, 8.403, 18.926], [8.212, 0.836, 19.586], [8.071, 4.467, 23.239], [0.1, 3.436, 14.162], [9.825, 10.044, 21.43], [10.261, 8.79, 17.935], [3.174, 3.034, 13.987], [6.322, 4.791, 21.424], [2.913, 7.371, 19.142], [2.236, 6.365, 17.55], [4.574, 7.272, 23.183], [2.821, 7.321, 21.23], [9.833, 7.323, 21.23], [1.248, 1.226, 15.614], [8.071, 5.906, 21.712], [1.071, 6.502, 19.678], [2.82, 4.793, 21.428], [8.072, 0.656, 21.716], [4.575, 9.714, 23.241], [8.071, 9.716, 23.242], [1.075, 9.719, 23.246], [4.386, 10.135, 17.843], [5.032, 6.474, 14.331], [2.718, 3.511, 17.132], [3.127, 5.956, 10.372], [4.56, 4.589, 17.161], [4.756, 3.816, 13.034], [10.041, 7.369, 16.131], [1.56, 3.001, 12.812], [10.468, 5.468, 13.881], [3.91, 6.056, 15.832], [1.233, 6.382, 15.169], [8.072, 9.039, 16.108], [7.292, 0.748, 12.952], [1.008, 0.958, 19.543], [4.128, 5.68, 12.803], [4.715, 3.248, 18.855], [6.252, 2.416, 13.62], [2.546, 9.217, 18.563], [1.094, 4.737, 17.759]]}, "run_times": ["melt and quench of 2 cells with the learned potential PET-MAD, 64 runs (162 atoms): 2,016 to 4,498 s each on 4 vCPUs (AMD EPYC, Intel Xeon).", "r²SCAN relaxation, 128 runs (162 atoms): 100 to 1,011 s each on 16 vCPUs (AMD EPYC, Intel Xeon).", "HSE06 single point, 4 runs (162 atoms): 415 to 846 s each on 16 vCPUs (AMD EPYC, Intel Xeon)."]}